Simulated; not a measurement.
{"formula": "La2Pd9Al", "space_group": "Cmmm", "property": "relaxed structure and formation energy", "method": {"name": "r²SCAN", "program": "dft", "known_error": "On alloys and other crystals with few anions or none in our tests, it missed measured formation enthalpies by 0.05 eV per atom and volumes by 1.5% on average. Its competing phases and elements may have used any of our builds. Put on one zero, their energies agreed within 0.13 meV per atom in nine of ten, but about one magnetic run in fifty ended in another state."}, "notes": ["A learned potential took the relaxation's first steps, and DFT finished it. No distortion of lower symmetry was looked for, except any that an order of spins or orbitals brings, so the crystal may be unstable against one.", "The hull is built from a list of measured and predicted phases of these elements, in the same method. Most of those were relaxed by a learned potential and then loosely by DFT, which in a few left the potential's cell as it was.", "In our tests the cohesive energies of 22 transition metals missed by 0.4 eV per atom on average, and a compound carries its elements' errors in proportion.", "The states at the Fermi level are averaged over about 0.1 eV.", "A label such as Pd1 counts that element's sites, in the structure's order.", "The formation energy is relative to double hcp La, fcc Pd (ferromagnetic in r²SCAN, unlike the real metal; the moments lower that metal by about 10 meV per Pd atom) and fcc Al.", "Our list of phases has no other structure of this formula, so none was compared."], "values": {"formation_energy_eV_per_atom": -0.748, "energy_above_hull_meV_per_atom": 20, "cohesive_energy_eV_per_atom": 4.78, "band_gap_eV": 0.0, "states_at_fermi_level_per_eV_per_atom": 0.41, "unenhanced_sommerfeld_coefficient_mJ_per_K2_per_mol_of_atoms": 0.97, "density_g_per_cm3": 9.53, "volume_Å3_per_atom": 18.34, "magnetic_order": "none", "dimensions_of_bonding": 3, "is_polar": false, "nearest_neighbours_Å": {"Pd–Al": 2.61, "Pd–Pd": 2.63, "La–Pd": 3.05}, "neighbours": {"La": "16 Pd at 3.05 to 3.55 Å and 2 Al at 3.64 Å", "Pd1": "8 Pd (4 at 2.63 and 4 at 2.70 Å) and 4 La at 3.45 Å [icosahedron]", "Pd2": "8 Pd (2 at 2.63, 2 at 2.75 and 4 at 2.79 Å) and 4 La at 3.36 Å [icosahedron]", "Pd3": "2 Al at 2.63 Å, 6 Pd (4 at 2.70 and 2 at 2.75 Å) and 4 La at 3.55 Å", "Pd4": "1 Al at 2.61 Å, 8 Pd at 2.70 to 3.19 Å and 3 La (1 at 3.05 and 2 at 3.10 Å)", "Al": "8 Pd (4 at 2.61 and 4 at 2.63 Å) and 4 La at 3.64 Å [distorted icosahedron]"}, "lowest_mixture_of_other_formulas": [{"formula": "La8Pd24Al", "space_group": "Pm-3m", "share_of_atoms": 0.52, "formation_energy_eV_per_atom": -0.867, "structure_is_by_analogy": true}, {"formula": "LaPd5", "space_group": "P6/mmm", "share_of_atoms": 0.243, "formation_energy_eV_per_atom": -0.594, "structure_is_from": "the Materials Project"}, {"formula": "Pd5Al2", "space_group": "Pnma", "share_of_atoms": 0.236, "formation_energy_eV_per_atom": -0.731, "structure_is_by_analogy": true}], "energy_above_that_mixture_meV_per_atom": 20}, "structure": {"cell": {"a": 5.492, "b": 8.964, "c": 8.94}, "sites": [["La", "4k", 0, 0, 0.2336], ["Pd", "2b", 0.5, 0, 0], ["Pd", "4e", 0.25, 0.25, 0], ["Pd", "4f", 0.25, 0.25, 0.5], ["Pd", "8n", 0, 0.3401, 0.2556], ["Al", "2c", 0.5, 0, 0.5]], "relaxed_in": "r²SCAN", "before_relaxation": {"source": "a guess, made by putting other elements into another crystal's structure, and relaxing or resizing it with learned potentials", "space_group": "Cmmm", "cell": {"a": 5.494, "b": 8.971, "c": 8.959}, "sites": [["La", "4k", 0, 0, 0.2319], ["Pd", "2b", 0.5, 0, 0], ["Pd", "4e", 0.25, 0.25, 0], ["Pd", "4f", 0.25, 0.25, 0.5], ["Pd", "8n", 0, 0.3406, 0.2558], ["Al", "2c", 0.5, 0, 0.5]]}}, "notes_on_the_results": {"notes": ["The relaxed crystal is itself among the listed phases, one built by analogy with a form of La₂Ni₉Al.", "No lower state came from starting with parallel spins."]}, "run_times": {"relaxation_and_ground_state": ["The learned potential PET-MAD, first guess at the structure, which DFT may not use (12 atoms): 10 s on 4 vCPUs (Intel Xeon).", "r²SCAN single point, 5 runs (12 atoms): from 14 s (144 k-points, light settings) to 36 s (384 k-points) on 4 vCPUs, summing to 1.9 min.", "r²SCAN relaxation, 2 runs (12 atoms): 14 s (180 k-points, 5 steps) and 15 s (384 k-points, 4 steps) on 16 vCPUs.", "r²SCAN single point with band energies (12 atoms, 240 k-points, bands at 193 k-points): 18 s on 16 vCPUs (AMD EPYC).", "Together these used 21 vCPU-minutes."]}}